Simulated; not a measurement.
{"fragment": "Si2H6", "formula": "Si2H6", "face": "HfSi(210)", "about": "Part of a network of reactions for the thermal atomic layer deposition of HfSi on itself. The slab was cut from the crystal at rev-vdW-DF2's lattice (a = 6.878, b = 3.778, c = 5.234 Å), and is 6.0 Å thick, with its lowest 42% of atoms held and Si outermost. In rev-vdW-DF2 it had the lowest surface energy of 39 endings of 9 low-index faces that aren't polar, each in its smallest cell, at chemical potentials midway between those of the film's equilibria with its two neighbouring solids. In rev-vdW-DF2's tests of this slab with Cl, CO and an adatom, a finer k-mesh than the energies' moved an energy of adsorption by up to 0.004 eV (0.2%), a wider cell (where the site was the same) by 0.009 eV (0.5%), and more held layers by 0.07 eV (4.1%), where the percentages are of those energies' mean size.", "method": "Plane-wave PAW DFT. rev-vdW-DF2 made the structures and vibrations, from starts that learned potentials proposed, and r²SCAN+rVV10, optB88-vdW and RPBE are single points on those structures. optB88-vdW is close kin to rev-vdW-DF2, so their agreement shows little, and RPBE has no dispersion, so it binds large fragments too weakly. A star marks what is adsorbed. Each fragment is alone in its cell on a clean face, where a film that grows is crowded and rough. Energies are electronic, with no zero-point energy unless they say so. The slab is Hf24Si24, with its lowest 20 atoms held, in a cell of 1.07 nm² by 25 Å, with a dipole correction. Its k-mesh is 2×2 shifted for structures and 3×3 for energies, which are extrapolated from a Gaussian smearing of 0.2 eV. Each energy had a search for lower electronic states. rev-vdW-DF2's also tested for a magnet, and the other methods have spin only where it found one. Free molecules and solids were relaxed in rev-vdW-DF2 too, in cells and meshes of their own, and each method has one cutoff for them and the slab. Atoms count as bonded within 1.22 times the sum of their covalent radii plus 0.1 Å, and hollows of different stacking aren't told apart. Wavenumbers are with the slab held still, so by the reduced mass the stretch of a bond to one of its atoms is too low, by up to about half where that atom is much the lighter.", "search": "The learned potential PET-MAD relaxed 40 starts, which were made by bringing the free molecule down onto the face, and as that could put its centre on the slab, 24 more that were docked. It then tried 16 changes to the lowest. Another learned potential relaxed 96 more starts. DFT relaxed 5 of the proposed structures. Its state came from none of those searches' starts, but from a second search or a saddle's descent.", "known_errors": ["Against 9 binding energies of H, O and small molecules on Ru, Rh and Ir, derived from measurements, the mean absolute error was 0.33 eV (29% of the mean size) in rev-vdW-DF2, 0.49 (43%) in r²SCAN+rVV10, 0.33 (29%) in optB88-vdW and 0.29 (25%) in RPBE. In rev-vdW-DF2, all of them were too strong. RPBE's error is mostly that of NH₃ and two alkanes, which it binds too weakly or not at all. In rev-vdW-DF2, 7 differences between them of over 0.2 eV (0.61 on average) were 25% off, and 100% had the right sign. So rev-vdW-DF2 missed our pass mark (0.2 eV and 25%, with differences under 50% off and 85% right in sign). Trends between faces are barely tested. No measured case had a halogen, a precursor or a large ligand, or was on Mo or a compound.", "A random 75 early fragments were searched again, about three times as hard and from another seed. In rev-vdW-DF2 that found a state over 0.1 eV lower (3% of a mean formation energy) in 6 of them, by at most 0.8 eV. The larger ones among them had had about 50 to 65 starts on PET-MAD, where later ones have 112."], "in_rev-vdW-DF2": {"bonded": "Si to 2 Hf (×2); H to 1 Hf (×2)", "bonds_to_the_slab_Å": {"Si1–Hf(s)": [2.83, 2.85], "H3–Hf(s)": [1.99], "Si5–Hf(s)": [2.79, 2.87], "H8–Hf(s)": [2.01]}, "own_bonds_Å": {"Si1–H2": 1.5, "Si1–H3": 1.62, "Si1–H4": 1.5, "Si1–Si5": 2.73, "Si5–H6": 1.51, "Si5–H7": 1.5, "Si5–H8": 1.62}, "bader_charge_e": -0.88, "bader_charges_e": {"Si1": 1.51, "H2": -0.64, "H3": -0.65, "H4": -0.64, "Si5": 1.48, "H6": -0.65, "H7": -0.63, "H8": -0.65}, "work_function_eV": {"clean": 4.4, "with_it": 4.8}, "d_band_centre_of_the_bonded_atoms_when_clean_eV": 1.4, "largest_move_of_a_slab_atom_Å": 0.13, "wavenumbers_cm-1": "101 117 167 230 242 256 367 416 485 491 643 668 785 814 885 914 1248 1271 1527 1550 2056 2066 2081 2082", "poses_and_their_eV_above_it_on_the_structures_mesh": [["Si to 2 Hf (×2); H to 1 Hf (×2)", 0.0], ["Si to 2 Hf; H to 1 Hf (×3); Si to 1 Hf", 0.34], ["H to 1 Hf (×3); Si to 2 Hf", 0.39], ["Si to 2 Hf; H to 1 Hf (×3)", 0.6], ["Si to 2 Hf and 1 Si; H to 1 Hf (×2)", 0.68]], "structure_Å": "Si1 0.00 0.00 1.69; H2 1.04 -0.84 2.38; H3 0.95 1.31 1.58; H4 -0.88 0.56 2.78; Si5 -1.73 -2.11 1.68; H6 -3.02 -1.64 2.30; H7 -0.78 -2.31 2.84; H8 -2.13 -3.67 1.56; Hf(s) -1.04 -0.94 -0.75; Hf(s) 1.08 1.62 -0.39; Hf(s) -1.70 -4.13 -0.36"}, "run_times": ["a search for a fragment's poses with the learned potential PET-MAD (56 atoms): 236 s on 16 vCPUs (AMD EPYC).", "relaxations with a learned potential, and not DFT (56 atoms): 10 s on one shared H100.", "rev-vdW-DF2 relaxation of a slab, 6 runs (48 to 56 atoms): 57 to 169 s each on 16 vCPUs (AMD EPYC, Intel Xeon).", "rev-vdW-DF2 single point on a slab, with a search for lower electronic states, 3 runs (48 to 56 atoms): 46 to 325 s each on 16 vCPUs (AMD EPYC, Intel Xeon).", "r²SCAN+rVV10 single point on a slab, with a search for lower electronic states, 2 runs (48 to 56 atoms): 94 to 133 s each on 16 vCPUs (AMD EPYC).", "optB88-vdW single point on a slab, with a search for lower electronic states, 2 runs (48 to 56 atoms): 42 to 55 s each on 16 vCPUs (AMD EPYC, Intel Xeon).", "RPBE single point on a slab, with a search for lower electronic states, 2 runs (48 to 56 atoms): 33 to 36 s each on 16 vCPUs (AMD EPYC).", "rev-vdW-DF2 force constants of an adsorbate by finite differences in the DFT code, 2 runs (56 atoms): 262 to 750 s each on 16 vCPUs (AMD EPYC, Intel Xeon)."]}